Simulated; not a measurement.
{"formula": "Cs3Na2I5", "space_group": "Immm", "property": "effective masses", "method": {"name": "r²SCAN+rVV10 without spin–orbit coupling or phonons, as the bare bands' conductivity masses, averaged over each edge's carriers at 300 K", "program": "The DFT code and BoltzTraP2 26.3.1", "known_error": "In our tests against HSE06 with spin–orbit coupling, r²SCAN's mean masses were 8% off for the electrons of 12 semiconductors and 13% off for the holes of nine, which were mostly too light."}, "notes": ["A carrier's mass is the harmonic mean over directions.", "The distance to the next band is the least at one k-point, among the states within 0.1 eV of the edge.", "Spin–orbit coupling on its heavy atoms can change the masses markedly.", "The remaining notes are on the crystal's structure and ground state.", "The gap of a halide in r²SCAN+rVV10 is typically 25 to 35% too narrow, by our tests.", "With spin–orbit coupling a gap in r²SCAN+rVV10 is usually too narrow, so it needn't be nearer the real one than the gap without."], "values": {"electron_mass_mₑ": 0.34, "electron_masses_by_direction_mₑ": {"along a": 0.32, "along c": 0.35, "along b": 0.36}, "electron_density_of_states_mass_mₑ": 0.33, "effective_density_of_conduction_states_at_300_K_per_cm3": 4.8e+18, "conduction_bottom_at": "Γ", "distance_to_the_next_conduction_band_eV": 0.33, "hole_mass_mₑ": 2.8, "hole_masses_by_direction_mₑ": {"along b": 1.9, "along a": 2.8, "along c": 5.0}, "hole_density_of_states_mass_mₑ": 4.5, "effective_density_of_valence_states_at_300_K_per_cm3": 2.4e+20, "valence_top_at": "Γ", "distance_to_the_next_valence_band_eV": 0.0}, "structure": {"cell": {"a": 4.668, "b": 6.363, "c": 29.226}, "sites": [["Cs", "2a", 0, 0, 0], ["Cs", "4j", 0.5, 0, 0.3901], ["Na", "4j", 0.5, 0, 0.2139], ["I", "2c", 0.5, 0.5, 0], ["I", "4i", 0, 0, 0.2838], ["I", "4j", 0.5, 0, 0.1085]], "relaxed_in": "r²SCAN+rVV10", "starting_structure": "a calculated one, made by putting other elements into a structure from the Materials Project or the Crystallography Open Database and relaxing it with the learned potential PET-OMat"}, "ground_state": {"method": "r²SCAN+rVV10", "program": "dft", "energy_above_hull_meV_per_atom": 23, "magnetic_order": "none"}, "run_times": {"this_property": ["r²SCAN+rVV10 single point with band energies, 6 runs (10 atoms, 25 k-points): from 10 s (bands at 61 k-points) to 27 s (bands at 320 k-points) on 16 vCPUs (Intel Xeon), summing to 1.7 min.", "BoltzTraP2, band interpolation and Boltzmann transport (10 atoms, 10 bands, 495 irreducible k-points): 12 s on 4 vCPUs (AMD EPYC).", "Together these used 28 vCPU-minutes."]}}